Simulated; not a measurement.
{"formula": "K3Bi2ScTe6", "space_group": "C2/m", "property": "refractive index and optical absorption", "method": {"name": "r²SCAN+rVV10 by independent particles, moved to HSE06's gap, without excitons, local fields, phonons or spin–orbit coupling", "program": "dft", "known_error": "In our tests on 54 crystals with direct gaps over 1.2 eV, it missed the refractive index measured below the gap by 3% on average, while Abbe numbers were about a quarter too high, and absorption near the edge was often only half the measured."}, "notes": ["If p, d or f levels of Bi and Te form a band edge, spin–orbit coupling mixes them, which can shrink the spread between polarisations.", "The onsets share the error of HSE06's gap. In our tests on 56 compounds of Tl, Pb or Bi, HSE06 without spin–orbit coupling missed the measured gap by 0.5 eV on average, and was usually too wide.", "Coordinates of k are in the reciprocal axes of the conventional cell.", "The remaining notes are on the crystal's structure and ground state.", "Without spin–orbit coupling, the gap in r²SCAN+rVV10 of a compound of Pb, Bi or Po can be far wider than the real one, as it is in PbTe and Bi₂Te₃.", "With spin–orbit coupling a gap in r²SCAN+rVV10 is usually too narrow, so it needn't be nearer the real one than the gap without."], "caution": "Some of these results are doubtful; see the notes after them.", "values": {"refractive_index_at_long_wavelengths": 3.09, "electronic_permittivity": 9.56, "refractive_index_at_589_nm": 4.08, "refractive_index_at_589_nm_by_polarisation": {"perpendicular to the ab plane": 3.15, "along a": 4.46, "along b": 4.5}, "birefringence_at_long_wavelengths": 0.466, "birefringence_at_589_nm": 1.345, "abbe_number": null, "onset_of_direct_absorption_at_1_per_μm_eV": 2.31, "onset_above_band_gap_eV": 0.19, "onset_of_direct_absorption_at_10_per_μm_eV": 2.31, "direct_absorption_at_589_nm_per_μm": 0, "efficiency_of_an_ideal_solar_cell_0.5_μm_thick_by_direct_absorption_percent": 14.7}, "structure": {"cell": {"a": 7.733, "b": 13.391, "c": 8.5, "beta": 107.66}, "sites": [["K", "2a", 0, 0, 0], ["K", "4g", 0, 0.3263, 0], ["Bi", "4h", 0, 0.1656, 0.5], ["Sc", "2d", 0, 0.5, 0.5], ["Te", "4i", 0.2536, 0, 0.7108], ["Te", "8j", 0.2276, 0.3414, 0.7079]], "relaxed_in": "r²SCAN+rVV10", "starting_structure": "a calculated one from the Alexandria database"}, "ground_state": {"method": "r²SCAN+rVV10", "program": "dft", "energy_above_hull_meV_per_atom": 3, "magnetic_order": "none"}, "notes_on_the_results": {"notes": ["Every transition is moved up by 0.32 eV, which makes the least direct gap 2.31 eV, as in HSE06. The band gap in HSE06 is 2.12 eV, and without phonons nothing is absorbed between the two.", "The transition across r²SCAN+rVV10's least direct gap, at the zone-boundary point k = (0.5, 0.5, 0), is allowed: its Kane energy 2|p|²/m is 3.83 eV, as a mean over polarisations.", "Some polarisation reaches 1 per μm at 2.31 eV, and at 2.59 eV all of them do, a spread of 0.28 eV. The first polarisation lies along b and the last perpendicular to the ab plane, 90° apart.", "Up to 9 eV, the mean ε₂, smoothed by 0.1 eV, has peaks of 14 at 2.5 eV, 16 at 3.3 eV and 16 at 4.1 eV.", "The mean index rises by 0.4725 from 656 to 486 nm, for an Abbe number of 6.5, which doesn't count, since the crystal absorbs at or near those wavelengths.", "Sunlight (AM1.5G) offers 12.0 mA/cm² above the band gap of 2.12 eV, of which a film 500 nm thick on a mirror, with no reflection at its front, absorbs 8.8 by direct transitions. With only the radiative loss of a perfect absorber with that gap, a film's efficiency would be 14.7%.", "Spin–orbit coupling, which is left out, narrows the least direct gap by 0.72 eV, and may move the onsets by as much. The absorption at 589 nm could then be much stronger. A solar cell's efficiency could be far from this one."]}, "run_times": {"this_property": ["HSE06 single point with band energies (12 atoms, 3×3×3 k-mesh, bands at 8 k-points): 54 s on 16 vCPUs (Intel Xeon).", "r²SCAN+rVV10 single point with independent-particle optics (12 atoms, 45 k-points, 159 bands, k·p interpolation between the k-points): 80 s on 4 vCPUs (Intel Xeon).", "r²SCAN+rVV10 single point with independent-particle optics (12 atoms, 45 k-points, 1 k-point for the optics, 30 empty bands): 44 s on 4 vCPUs (Intel Xeon).", "Together these used 23 vCPU-minutes."]}}